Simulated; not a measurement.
{"material": "amorphous SiO₂/largely crystalline HfO₂ with an oxide layer of 50% Sc and 50% Sr", "family": "dipole layers between amorphous silica and largely crystalline hafnia", "design": {"dopant": "Sr", "codopant": "Sc", "share": 50}, "added_cations_1e14_per_cm2": {"Sc": 3.63, "Sr": 3.63}, "method": "Learned potentials made this structure. NEP89 quenched the two films, and PET-MAD relaxed them, and then, with every mass set to 25 u, melted the middle of the stack at 5000 K, held it at 3200 K for 4.5 ps, cooled it to 1400 K in 9 ps and then to 100 K, and relaxed it. r²SCAN at 500 eV (PAW, Γ point, dipole correction) then relaxed it for up to 12 steps, towards 0.12 eV/Å. Atoms tagged 0 stayed where the potentials put them, and those tagged 2 moved as one body. The undoped stacks' and crystalline oxides' values were calculated beforehand in the DFT code, with the same PAW files. A threshold shift is the vacuum step of a blank, which is the same stack with a layer of HfO₂, less this stack's.", "check_against_measurements": "This method missed its check: for six elements, differences between mean shifts were 0.32 V off, where 0.25 was allowed and predicting no change gives 0.44. That supports a large change's direction, and not its size. The other quantities are unchecked. Measured with Sc alone, in other stacks: −0.05 V for a whole film of its oxide, with fixed charge taken out (Adachi et al., ECS Transactions 11(4), 157, 2007). Measured with Sr alone, in other stacks: the most negative of five caps of unknown dose (Kirsch et al., Applied Physics Letters, 2008), whose shifts were 0.25 to 0.6 V in size (Sivasubramani et al., VLSI Symposium 2007).", "limits": "There is no silicon channel, gate metal or fixed charge, and the layer was put at the interface by hand. The potentials have no explicit long-range electrostatics. PET-MAD's energies favour large dipoles more than r²SCAN's do, so it probably exaggerates differences between layers. The slab's free faces can set its gap. The melt's height is fixed by an assumed volume for each oxide, which the added thickness mostly repeats.", "note": "This is one small glass. Its step scatters from glass to glass by 0.6 to 1.2 V, depending on the layer, so only the mean of many is a prediction. A state's shares are as the DFT code divides it among the atoms, and another division would give other shares.", "zero_of_the_shifts": "The blank only adds HfO₂ to HfO₂, which should shift nothing, yet its vacuum step lies 0.26 ± 0.05 V from that of the stack with no layer, for an unknown cause. So the zero of these shifts is unsure by about that much, and those from the blank were mostly more negative than the measured ones.", "threshold_shift_of_all_cells_V": {"mean": -0.715, "standard_error": 0.079, "cells": 128, "mean_from_the_stack_with_no_layer": -0.45}, "r2SCAN": {"vacuum_step_hafnia_less_silica_eV": -0.024, "slab_gap_eV": 4.176, "highest_filled_state_shares": {"O": 0.96, "Si": 0.0, "Hf": 0.04, "Sr": 0.0, "Sc": 0.0}, "lowest_empty_state_shares": {"O": 0.68, "Si": 0.25, "Hf": 0.02, "Sr": 0.02, "Sc": 0.04}, "threshold_shift_V": -1.56, "largest_force_left_eV_per_angstrom": 0.079, "dopants": {"Sc": {"effective_coordination_number": 4.97, "oxygen_bond_angstrom": 2.078, "share_of_its_oxygens_on_Si": 0.31, "share_of_its_oxygens_on_Hf": 0.62}, "Sr": {"effective_coordination_number": 5.79, "oxygen_bond_angstrom": 2.573, "share_of_its_oxygens_on_Si": 0.57, "share_of_its_oxygens_on_Hf": 0.43}}, "Si_O_Si_bridges": 44, "oxygens_on_one_Si": 8, "O_O_bonds": 0}, "structure_from_the_learned_potentials": {"cell_angstrom": [10.5, 10.5, 29.0], "elements": "O O Si O O O O Si O O O Si O O O Si O Si Si O O O O O O O Si O Si Si O O O Si O O Si O Si O Si O O O O Si O O Si O Si O O O O Si O O Si O O Si Si O O Si Si O Si Si O O O Hf O Hf O Hf Hf Hf Hf Hf O O O O O Hf O O O O O O O Hf O Hf O Hf O Hf O O Hf O Hf O Hf O O O Hf O O O O Hf O O O O O Hf O Hf Hf O O O Hf O Hf O O O O Hf O Hf O O O O O Sr Sr Sr O O Sc O Sc O Sc O O O O Sc Sr O", "tags": "011101100111100111110100110110010101000001100110000011000111101100001101111222121222221211121211222122211122121111222122121211211211111122222121111111111111111111", "positions_angstrom": [[8.967, 6.445, 8.43], [1.731, 6.777, 13.406], [3.162, 2.614, 14.729], [5.106, 6.64, 10.068], [9.405, 0.626, 8.316], [10.052, 5.465, 12.938], [9.495, 4.741, 10.582], [9.169, 3.607, 6.561], [5.308, 5.463, 5.602], [8.267, 3.444, 12.424], [10.476, 8.173, 12.185], [0.099, 6.972, 13.295], [4.868, 10.487, 11.562], [7.286, 8.563, 8.193], [1.901, 3.538, 7.843], [2.712, 8.043, 13.88], [9.536, 0.298, 11.079], [2.065, 4.333, 9.236], [8.666, 0.848, 9.787], [2.829, 9.697, 10.072], [4.008, 9.13, 7.682], [3.634, 4.707, 9.355], [6.119, 5.39, 8.034], [0.86, 5.498, 9.103], [7.13, 0.195, 9.928], [8.255, 9.201, 12.733], [3.455, 10.267, 8.678], [6.746, 4.672, 10.664], [3.208, 10.25, 11.555], [6.698, 5.622, 6.483], [3.082, 10.198, 5.52], [3.128, 9.056, 12.64], [2.336, 0.606, 7.854], [9.354, 9.195, 11.539], [7.866, 4.524, 6.136], [1.77, 8.821, 14.889], [9.377, 0.523, 6.689], [7.292, 7.122, 6.127], [1.704, 3.716, 6.24], [3.676, 7.601, 5.387], [1.979, 0.696, 6.259], [4.395, 1.578, 14.687], [6.195, 6.524, 12.569], [3.804, 6.419, 7.567], [4.608, 0.813, 9.2], [1.894, 2.681, 12.026], [8.335, 2.423, 10.043], [8.884, 2.026, 6.236], [8.414, 7.812, 9.104], [9.402, 3.874, 8.146], [4.685, 5.792, 8.758], [0.396, 0.261, 6.111], [1.896, 3.392, 10.559], [1.753, 1.844, 15.061], [2.661, 4.949, 5.677], [9.754, 5.168, 9.051], [0.123, 4.007, 5.878], [0.306, 2.985, 12.446], [7.326, 3.231, 11.057], [7.581, 4.316, 16.076], [7.589, 7.207, 10.408], [7.172, 8.71, 6.559], [9.714, 4.16, 12.067], [6.023, 2.248, 11.133], [8.358, 9.813, 6.19], [4.127, 9.036, 6.066], [3.829, 6.07, 5.984], [2.122, 2.226, 5.683], [6.414, 6.257, 11.023], [5.703, 0.829, 10.408], [5.762, 9.239, 5.893], [9.435, 8.726, 9.917], [8.986, 4.717, 18.134], [7.294, 3.483, 18.029], [5.48, 4.67, 17.899], [3.793, 9.6, 22.079], [0.292, 5.718, 23.558], [2.04, 1.763, 23.182], [3.82, 8.703, 18.079], [7.289, 4.356, 22.089], [5.5, 6.018, 19.442], [2.042, 7.015, 23.187], [9.031, 5.766, 21.607], [7.293, 8.163, 23.613], [9.029, 0.515, 21.595], [0.291, 8.161, 23.609], [1.997, 2.276, 17.879], [0.291, 4.352, 22.084], [5.535, 2.079, 17.586], [8.975, 9.717, 18.007], [7.28, 1.958, 19.506], [5.544, 8.485, 21.798], [3.704, 9.939, 16.47], [2.04, 5.765, 21.603], [0.34, 7.192, 19.88], [0.256, 8.61, 18.429], [7.289, 2.91, 23.611], [7.291, 9.602, 22.079], [9.038, 3.239, 21.795], [9.07, 6.058, 19.573], [9.04, 8.485, 21.795], [0.29, 9.6, 22.08], [7.286, 0.468, 23.553], [0.063, 4.367, 16.192], [7.288, 8.43, 17.825], [0.24, 9.89, 19.997], [9.037, 1.765, 23.181], [5.539, 3.239, 21.797], [1.98, 0.878, 19.448], [5.542, 5.767, 21.605], [3.739, 9.885, 19.751], [5.342, 7.375, 17.723], [0.288, 3.474, 18.172], [9.076, 2.209, 17.683], [3.792, 0.466, 23.552], [2.043, 3.236, 21.792], [0.291, 2.909, 23.604], [8.968, 0.754, 19.403], [5.538, 0.516, 21.593], [3.792, 8.16, 23.609], [7.22, 4.644, 19.897], [2.041, 8.486, 21.795], [7.308, 7.162, 19.41], [5.543, 7.014, 23.191], [7.288, 9.952, 19.993], [3.769, 3.386, 18.125], [5.539, 1.761, 23.182], [9.414, 7.18, 17.782], [3.824, 4.602, 19.905], [0.283, 0.468, 23.552], [5.633, 0.756, 19.455], [0.215, 1.91, 19.64], [2.112, 6.099, 19.541], [7.551, 7.512, 16.043], [0.307, 4.637, 19.91], [2.124, 4.785, 18.019], [7.288, 5.719, 23.569], [9.04, 7.016, 23.191], [3.788, 2.908, 23.611], [3.791, 4.352, 22.086], [2.038, 0.513, 21.599], [2.036, 7.542, 17.873], [3.791, 5.718, 23.561], [3.814, 7.169, 19.724], [10.074, 10.429, 15.368], [1.986, 5.805, 15.84], [5.828, 8.794, 13.24], [5.674, 5.769, 15.445], [3.841, 1.907, 19.561], [6.892, 10.078, 15.206], [8.687, 9.154, 14.864], [5.806, 9.9, 17.927], [9.008, 5.753, 16.246], [4.01, 7.377, 14.538], [1.637, 0.0, 15.851], [2.333, 1.092, 11.869], [1.558, 10.119, 17.882], [9.87, 7.235, 14.716], [2.836, 3.286, 13.204], [5.363, 0.535, 16.093], [9.62, 2.308, 15.088], [3.534, 3.816, 15.811]]}, "structure_after_r2SCAN": {"cell_angstrom": [10.5, 10.5, 29.0], "elements": "O O Si O O O O Si O O O Si O O O Si O Si Si O O O O O O O Si O Si Si O O O Si O O Si O Si O Si O O O O Si O O Si O Si O O O O Si O O Si O O Si Si O O Si Si O Si Si O O O Hf O Hf O Hf Hf Hf Hf Hf O O O O O Hf O O O O O O O Hf O Hf O Hf O Hf O O Hf O Hf O Hf O O O Hf O O O O Hf O O O O O Hf O Hf Hf O O O Hf O Hf O O O O Hf O Hf O O O O O Sr Sr Sr O O Sc O Sc O Sc O O O O Sc Sr O", "tags": "011101100111100111110100110110010101000001100110000011000111101100001101111222121222221211121211222122211122121111222122121211211211111122222121111111111111111111", "positions_angstrom": [[8.967, 6.445, 8.43], [1.654, 6.83, 13.147], [3.178, 2.843, 14.456], [5.116, 6.688, 10.029], [9.405, 0.626, 8.316], [9.937, 5.552, 12.852], [9.442, 4.746, 10.552], [9.169, 3.607, 6.561], [5.308, 5.463, 5.602], [8.231, 3.458, 12.386], [10.426, 8.276, 12.045], [0.032, 7.058, 13.117], [4.86, 10.51, 11.562], [7.286, 8.563, 8.193], [1.901, 3.538, 7.843], [2.61, 8.078, 13.72], [9.527, 0.388, 11.031], [2.059, 4.348, 9.218], [8.634, 0.899, 9.748], [2.817, 9.711, 10.056], [4.008, 9.13, 7.682], [3.627, 4.724, 9.373], [6.119, 5.39, 8.034], [0.86, 5.498, 9.103], [7.118, 0.216, 9.911], [8.173, 9.294, 12.608], [3.455, 10.267, 8.678], [6.711, 4.696, 10.628], [3.197, 10.325, 11.514], [6.698, 5.622, 6.483], [3.082, 10.198, 5.52], [3.071, 9.153, 12.589], [2.336, 0.606, 7.854], [9.303, 9.296, 11.445], [7.866, 4.524, 6.136], [1.627, 8.786, 14.741], [9.377, 0.523, 6.689], [7.292, 7.122, 6.127], [1.704, 3.716, 6.24], [3.676, 7.601, 5.387], [1.979, 0.696, 6.259], [4.536, 1.982, 14.397], [6.151, 6.508, 12.537], [3.804, 6.419, 7.567], [4.608, 0.813, 9.2], [1.853, 2.739, 11.945], [8.275, 2.468, 9.974], [8.884, 2.026, 6.236], [8.414, 7.812, 9.104], [9.402, 3.874, 8.146], [4.685, 5.792, 8.758], [0.396, 0.261, 6.111], [1.803, 3.355, 10.454], [1.843, 1.954, 14.691], [2.661, 4.949, 5.677], [9.754, 5.168, 9.051], [0.123, 4.007, 5.878], [0.278, 3.055, 12.404], [7.29, 3.257, 11.018], [7.433, 4.402, 15.705], [7.61, 7.215, 10.421], [7.172, 8.71, 6.559], [9.672, 4.2, 12.036], [6.003, 2.267, 11.12], [8.358, 9.813, 6.19], [4.127, 9.036, 6.066], [3.829, 6.07, 5.984], [2.122, 2.226, 5.683], [6.402, 6.28, 10.993], [5.697, 0.839, 10.413], [5.762, 9.239, 5.893], [9.397, 8.812, 9.839], [8.754, 5.02, 17.775], [7.068, 3.798, 17.72], [5.291, 4.988, 17.518], [3.564, 10.035, 21.685], [0.062, 6.154, 23.165], [1.811, 2.199, 22.789], [3.581, 9.047, 17.734], [7.059, 4.791, 21.695], [5.298, 6.41, 19.025], [1.812, 7.451, 22.793], [8.802, 6.201, 21.214], [7.064, 8.599, 23.22], [8.8, 0.951, 21.202], [0.062, 8.597, 23.216], [1.784, 2.583, 17.512], [0.062, 4.788, 21.691], [5.32, 2.374, 17.271], [8.729, 9.982, 17.613], [7.066, 2.342, 19.176], [5.315, 8.921, 21.405], [3.62, 10.175, 15.954], [1.811, 6.2, 21.21], [0.088, 7.597, 19.493], [0.033, 8.943, 18.011], [7.059, 3.346, 23.218], [7.061, 10.037, 21.686], [8.808, 3.675, 21.402], [8.835, 6.446, 19.16], [8.811, 8.921, 21.402], [0.061, 10.036, 21.687], [7.056, 0.904, 23.16], [-0.136, 4.55, 15.86], [6.986, 8.738, 17.234], [0.024, 10.28, 19.56], [8.807, 2.2, 22.788], [5.31, 3.674, 21.404], [1.768, 1.218, 19.066], [5.313, 6.203, 21.212], [3.507, 10.273, 19.391], [5.1, 7.722, 17.31], [0.078, 3.79, 17.865], [8.852, 2.467, 17.356], [3.563, 0.901, 23.158], [1.813, 3.672, 21.399], [0.062, 3.344, 23.211], [8.741, 1.07, 19.018], [5.309, 0.952, 21.2], [3.562, 8.596, 23.216], [6.996, 5.06, 19.52], [1.812, 8.921, 21.401], [7.105, 7.55, 18.907], [5.313, 7.45, 22.798], [7.072, 10.376, 19.629], [3.554, 3.722, 17.809], [5.31, 2.197, 22.788], [9.271, 7.455, 17.306], [3.623, 5.017, 19.514], [0.054, 0.904, 23.158], [5.416, 1.122, 19.11], [0.001, 2.275, 19.288], [1.88, 6.478, 19.162], [7.314, 7.604, 15.562], [0.075, 5.049, 19.53], [1.886, 5.067, 17.715], [7.058, 6.154, 23.176], [8.81, 7.452, 22.798], [3.558, 3.344, 23.218], [3.562, 4.788, 21.692], [1.809, 0.949, 21.206], [1.814, 7.821, 17.513], [3.562, 6.154, 23.167], [3.601, 7.569, 19.328], [10.04, 10.602, 15.041], [1.768, 6.04, 15.608], [5.771, 8.746, 13.364], [5.47, 5.588, 14.914], [3.612, 2.287, 19.234], [6.877, 10.17, 15.242], [8.693, 9.273, 14.667], [5.526, 10.208, 17.634], [8.795, 5.939, 15.878], [3.888, 7.376, 14.352], [1.59, 0.142, 15.462], [2.32, 1.159, 11.814], [1.503, 10.363, 17.502], [9.799, 7.388, 14.511], [2.866, 3.507, 12.941], [5.267, 0.814, 15.837], [9.332, 2.477, 14.927], [3.39, 4.064, 15.542]]}, "run_times": ["melt and quench of 2 cells with the learned potential PET-MAD, 64 runs (162 atoms): 1,805 to 4,701 s each on 4 vCPUs (AMD EPYC, Intel Xeon).", "r²SCAN relaxation, 128 runs (162 atoms): 118 to 1,779 s each on 16 vCPUs (AMD EPYC, Intel Xeon).", "HSE06 single point, 4 runs (162 atoms): 430 to 992 s each on 16 vCPUs (AMD EPYC, Intel Xeon)."]}